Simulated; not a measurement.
{"formula": "NiPd3Au4", "space_group": "I4/mmm", "property": "magnetic ground state among collinear orders", "method": {"name": "r²SCAN", "program": "dft", "known_error": "On metals of V to Ni other than oxides and halides in our tests, it told rightly whether a magnet has a net moment or is an antiferromagnet in 82 of 96, made strong magnets' net moments 14% too large on average, and gave moments to 13 of 22 that have no magnetic order. Its competing phases and elements may have used any of our builds. Put on one zero, their energies agreed within 0.13 meV per atom in nine of ten, but about one magnetic run in fifty ended in another state."}, "notes": ["The moments are spins alone, and a site's is that within a sphere whose radius is about 0.4 of its atom's shortest bond.", "The values with spin–orbit coupling rest on a further run, with no atom moved and the spins started along c. All the others leave it out.", "Plain r²SCAN's moments in the antiferromagnetic metals that we tested were about right where the measured ones are large, but 1 to 2 μB too high where those are about 2 μB or less. Plain r²SCAN also gives moments, small or large, to many metals that have no magnetic order."], "caution": "Some of these results are doubtful; see the notes after them.", "structure": {"cell": {"a": 4.013, "c": 15.659}, "sites": [["Ni", "2a", 0, 0, 0], ["Pd", "2b", 0, 0, 0.5], ["Pd", "4e", 0, 0, 0.2505], ["Au", "8g", 0, 0.5, 0.122]], "relaxed_in": "r²SCAN", "starting_structure": "a calculated one from the Alexandria database"}, "values": {"magnetic_order": "antiferromagnetic", "kind_of_order_is_decided_in_this_method": false, "net_moment_μB_per_formula_unit": 0.0, "site_moments_μB": {"Ni": [1.05, -1.05]}, "with_spin_orbit": {"sizes_of_spin_moments_μB": {"Ni": 1.07}}, "without_it_on_the_same_k_points": {"sizes_of_spin_moments_μB": {"Ni": 1.07}}, "list_of_orders_from_another_structure_or_filling": [{"order": "the ground state's order (spins opposed in half of the Ni–Ni pairs at 4.01 Å and half at 8.31 Å)", "energy_meV_per_magnetic_atom": -90}, {"order": "spins opposed in all of the Ni–Ni pairs at 4.01 Å and half at 8.31 Å", "energy_meV_per_magnetic_atom": -74}, {"order": "parallel spins", "energy_meV_per_magnetic_atom": 0}, {"order": "spins opposed in none of the Ni–Ni pairs at 4.01 Å and all at 8.31 Å", "energy_meV_per_magnetic_atom": 14.7}]}, "ground_state": {"method": "r²SCAN", "program": "dft", "energy_above_hull_meV_per_atom": 56}, "notes_on_the_results": {"notes": ["By their coarse meshes of k-points, the list's energies can be several meV off.", "The magnetic order is undecided, since the lowest states are too close to rank with confidence. One of them has a net moment of 1.2 μB per formula unit, and the values are for another. Spins are opposed in half of the Ni–Ni pairs at 4.01 Å and in all at 5.68 Å. The spins form alternating (101) layers, 3.9 Å apart.", "This is the lowest state found from five collinear starts. The list's distances and energies, per Ni, are from rougher runs with fewer k-points, on the structure to which parallel spins first relaxed. With the two compared states relaxed and with the full k-points, this state lies 3.0 meV per Ni below parallel spins. The list leaves out the state without moments, which lies at +82.", "Parallel spins gain 87 meV per Ni by a distortion that changes the crystal's symmetry, to which an opposed order led, and the comparison allows for that.", "The list is from before parallel spins gained 87 meV per Ni, so its differences hold much of that gain, and aren't couplings of the spins."]}}